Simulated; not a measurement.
{"series": "Zn adatoms on bare faces of compounds and semiconductors", "what_changes": "the substrate", "about": "These values are gathered from the members' own records, and the series may have further members that aren't given here. A pair of members is compared in the methods that have both. The methods disagree on it if two put it in opposite orders, each by more than any stated margin, and it's otherwise too close to tell if one is within that margin. Signs are counted likewise. A percentage is null where the mean size is within the margin. Agreement between methods doesn't show that they're right.", "quantities": [{"quantity": "barrier for hopping, in the easiest direction, in eV"}, {"quantity": "barrier for hopping, in any other direction, in eV"}, {"quantity": "adsorption energy, in eV", "methods_and_checks": ["Plane-wave PAW in the DFT code. Sites and paths were searched on a learned potential that was corrected to each member's first method, and were converged in every semilocal one, while any hybrid's values are single points. An adsorption energy is from the clean slab and the free atom, and is negative where the atom binds. Against 26 measured adsorption energies of metal atoms, nearly all on metals, r²SCAN+rVV10's median error is 26% (0.53 eV; always guessing the measured median gives 15%), and it binds too strongly in 21. That misses our mark of 10%."], "members": [{"member": "bare AlN(10-10)", "r²SCAN+rVV10": -1.078, "rev-vdW-DF2": -0.751, "PBEsol": -0.967, "HSE06+D3(BJ)": -1.04}, {"member": "bare C54-TiSi₂(001)", "note": "Its own record lists a doubt, and the adatom is only metastable on the surface.", "r²SCAN+rVV10": -1.842, "rev-vdW-DF2": -1.002, "RPBE": -0.598}, {"member": "bare GaAs(110)", "note": "Its own record lists a doubt.", "r²SCAN+rVV10": -1.02, "rev-vdW-DF2": -0.672, "PBEsol": -0.974, "HSE06+D3(BJ)": -0.983}, {"member": "bare GaN(10-10)", "note": "Its own record lists a doubt, and the adatom is only metastable on the surface.", "r²SCAN+rVV10": -1.203, "rev-vdW-DF2": -0.843, "PBEsol": -1.026, "HSE06+D3(BJ)": -1.1}, {"member": "bare Ge(100), with buckled dimers (p(2×2))", "note": "Its own record lists a doubt.", "r²SCAN+rVV10": -1.251, "rev-vdW-DF2": -0.857, "PBEsol": -1.104, "HSE06+D3(BJ)": -1.086}, {"member": "bare InAs(110)", "r²SCAN+rVV10": -0.991, "rev-vdW-DF2": -0.659, "PBEsol": -0.918, "HSE06+D3(BJ)": -0.95}, {"member": "bare InP(110)", "note": "Its own record lists a doubt, and the adatom is only metastable on the surface. A rearranged structure has an adsorption energy of -1.52 eV in r²SCAN+rVV10.", "r²SCAN+rVV10": -1.105, "rev-vdW-DF2": -0.75, "PBEsol": -1.01, "HSE06+D3(BJ)": -1.045}, {"member": "bare MgO(100)", "note": "Its own record lists a doubt.", "r²SCAN+rVV10": -0.297, "rev-vdW-DF2": -0.164, "PBEsol": -0.193, "HSE06+D3(BJ)": -0.314}, {"member": "bare NiAl(110)", "note": "Its own record lists a doubt.", "r²SCAN+rVV10": -1.518, "rev-vdW-DF2": -1.022, "RPBE": -0.665}, {"member": "bare NiSi(010), in the setting Pnma, whose b is the shortest axis", "note": "Its own record lists a doubt.", "r²SCAN+rVV10": -2.071, "rev-vdW-DF2": -1.506, "RPBE": -1.172}, {"member": "bare RuAl(110)", "note": "Its own record lists a doubt.", "rev-vdW-DF2": -1.585, "r²SCAN+rVV10": -1.99, "RPBE": -1.175}, {"member": "bare Si(100), with buckled dimers (p(2×2))", "note": "Its own record lists a doubt.", "r²SCAN+rVV10": -1.509, "rev-vdW-DF2": -1.074, "PBEsol": -1.389, "HSE06+D3(BJ)": -1.306}, {"member": "bare TaC(100)", "r²SCAN+rVV10": -0.673, "rev-vdW-DF2": -0.484, "RPBE": -0.164}, {"member": "bare TiC(100)", "note": "Its own record lists a doubt.", "r²SCAN+rVV10": -0.424, "rev-vdW-DF2": -0.345, "RPBE": -0.045}, {"member": "bare TiN(100)", "note": "Its own record lists a doubt.", "r²SCAN+rVV10": -0.45, "rev-vdW-DF2": -0.306, "RPBE": -0.026}, {"member": "bare TiN(111), ending in Ti", "note": "Its own record lists a doubt.", "rev-vdW-DF2": -1.582, "r²SCAN+rVV10": -1.911, "RPBE": -1.209}, {"member": "bare ZrN(100)", "note": "Its own record lists a doubt.", "r²SCAN+rVV10": -0.91, "rev-vdW-DF2": -0.519, "RPBE": -0.141}, {"member": "bare anatase TiO₂(101)", "note": "Its own record lists a doubt, and the adatom is only metastable on the surface.", "r²SCAN+rVV10": -0.523, "rev-vdW-DF2": -0.231, "PBEsol": -0.528}, {"member": "bare cubic TaN(100), distorted", "note": "Its own record lists a doubt.", "rev-vdW-DF2": -0.558, "r²SCAN+rVV10": -0.809, "RPBE": -0.153}, {"member": "bare monoclinic HfO₂(-111)", "note": "Its own record lists a doubt.", "r²SCAN+rVV10": -0.536, "rev-vdW-DF2": -0.263, "PBEsol": -0.375, "HSE06+D3(BJ)": -0.453}, {"member": "bare monoclinic ZrO₂(-111)", "r²SCAN+rVV10": -0.495, "rev-vdW-DF2": -0.239, "PBEsol": -0.342, "HSE06+D3(BJ)": -0.431}, {"member": "bare tetragonal W₂N(001), of the β-Mo₂N type", "note": "Its own record lists a doubt.", "rev-vdW-DF2": -1.589, "r²SCAN+rVV10": -2.108, "RPBE": -1.073}, {"member": "bare wurtzite ZnO(10-10)", "r²SCAN+rVV10": -1.09, "rev-vdW-DF2": -0.787, "PBEsol": -0.906, "HSE06+D3(BJ)": -0.927}, {"member": "bare α-Al₂O₃(0001)", "r²SCAN+rVV10": -0.383, "rev-vdW-DF2": -0.314, "PBEsol": -0.315}, {"member": "bare α-quartz SiO₂(0001), closed by siloxane bridges", "r²SCAN+rVV10": -0.107, "rev-vdW-DF2": -0.1, "PBEsol": -0.02, "HSE06+D3(BJ)": -0.235}, {"member": "bare β-Mo₂N(001)", "note": "Its own record lists a doubt.", "rev-vdW-DF2": -1.4, "r²SCAN+rVV10": -1.794, "RPBE": -0.827}, {"member": "bare β-Si₃N₄(0001)", "note": "Its own record lists a doubt, and the adatom is only metastable on the surface.", "r²SCAN+rVV10": -1.887, "rev-vdW-DF2": -1.4, "PBEsol": -2.112, "HSE06+D3(BJ)": -1.744}, {"member": "bare θ-TaN(0001), ending in Ta", "note": "Its own record lists a doubt.", "rev-vdW-DF2": -1.71, "r²SCAN+rVV10": -2.265, "RPBE": -1.399}], "agreement": {"margin": 0.02, "all methods": {"on_each_member's_sign": {"agree": 27, "disagree": 0, "too_close_to_tell": 1}, "on_each_pair's_order": {"agree": 342, "disagree": 26, "too_close_to_tell": 10}}, "rev-vdW-DF2 against r²SCAN+rVV10": {"on_each_member's_sign": {"agree": 28, "disagree": 0}, "on_each_pair's_order": {"agree": 349, "disagree": 15, "too_close_to_tell": 14}, "mean_difference": 0.34, "mean_absolute_difference_as_percent_of_the_mean_size": 29.6, "mean_absolute_difference_in_changes_between_members_as_percent_of_their_mean_size": 26.1}, "PBEsol against r²SCAN+rVV10": {"on_each_member's_sign": {"agree": 14, "disagree": 0, "too_close_to_tell": 1}, "on_each_pair's_order": {"agree": 98, "disagree": 1, "too_close_to_tell": 6}, "mean_difference": 0.0864, "mean_absolute_difference_as_percent_of_the_mean_size": 13.0, "mean_absolute_difference_in_changes_between_members_as_percent_of_their_mean_size": 17.3}, "HSE06+D3(BJ) against r²SCAN+rVV10": {"on_each_member's_sign": {"agree": 13, "disagree": 0}, "on_each_pair's_order": {"agree": 72, "disagree": 2, "too_close_to_tell": 4}, "mean_difference": 0.0735, "mean_absolute_difference_as_percent_of_the_mean_size": 9.9, "mean_absolute_difference_in_changes_between_members_as_percent_of_their_mean_size": 17.5}, "RPBE against r²SCAN+rVV10": {"on_each_member's_sign": {"agree": 13, "disagree": 0}, "on_each_pair's_order": {"agree": 66, "disagree": 8, "too_close_to_tell": 4}, "mean_difference": 0.778, "mean_absolute_difference_as_percent_of_the_mean_size": 53.9, "mean_absolute_difference_in_changes_between_members_as_percent_of_their_mean_size": 36.4}}}]}